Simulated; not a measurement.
{"formula": "KNa2YSi6O15", "space_group": "Imma", "property": "point defect", "of": {"defect": "Y vacancy"}, "method": {"name": "r²SCAN supercell at one k-point, searched from several starting structures in PBEsol, corrected for its size, and set against HSE06's band edges", "program": "VASP 6.6.1, with our DFT code for the band edges and the permittivity, and pydefect 0.10.1 for the correction"}, "notes": ["Charges from +3 to −3 were calculated, in a supercell of 100 atoms whose images lie 10.1 Å apart. There, at one mean-value k-point, away from Γ, VASP relaxed 44 defect structures with PBEsol, and then, with r²SCAN, the best at each charge that the defect held. A relaxation stops, often at its first step in the second functional, once it is predicted to gain under 4 meV more in the first or 8 meV in the second, and that gain is counted. One that runs out of steps may have up to 50 meV left. The size correction (after Kumagai and Oba) uses a static permittivity of 5.8 to 7.6 by axis.", "Each charge's spin was chosen at a k-point that splits degenerate levels, and in PBEsol unless another came close there, so a higher one may be the true one. Only the nearest neighbours are listed, so longer bonds may be left out.", "The remaining notes are on the crystal's structure and ground state.", "The gap in r²SCAN is typically 20 to 30% too narrow, by our tests."], "caution": "Some of these results are doubtful; see the notes after them.", "structure": {"cell": {"a": 8.567, "b": 14.973, "c": 10.611}, "sites": [["K", "4e", 0, 0.25, 0.1803], ["Na", "8g", 0.25, 0.508, 0.25], ["Y", "4a", 0, 0, 0], ["Si", "8h", 0, 0.15, 0.7154], ["Si", "16j", 0.1722, 0.1456, 0.4686], ["O", "4e", 0, 0.25, 0.7749], ["O", "8h", 0, 0.0724, 0.8163], ["O", "8h", 0, 0.1202, 0.408], ["O", "8i", 0.2043, 0.25, 0.429], ["O", "16j", 0.1526, 0.1391, 0.6218], ["O", "16j", 0.1906, 0.0862, 0.0847]], "relaxed_in": "r²SCAN", "starting_structure": "a calculated one from the Materials Project"}, "values": {"stable_charges": null, "transition_levels": null, "formation_energy_with_fermi_level_at_valence_band_top_eV": null, "formation_energy_with_fermi_level_in_mid_gap_eV": null}, "ground_state": {"method": "r²SCAN", "program": "our DFT code", "energy_above_hull_meV_per_atom": 0, "magnetic_order": "none"}, "notes_on_the_results": {"notes": ["The band edges are HSE06's, by our DFT code, 6.7 eV apart. Aligned by the mean electrostatic potential, HSE06's valence-band top lies 0.84 eV below r²SCAN's, and its conduction-band bottom 0.28 eV above r²SCAN's, whose gap is 5.60 eV with the supercell's settings. Unless it is said below, a deep level stays put while those edges move, so its depth changes by that edge's shift.", "The defect's levels aren't settled, since at a charge of +2, +1 and 0 a run didn't finish or didn't settle, and at a charge of −1 the whole cell rearranged. Started from the same rearrangement, the perfect supercell gains nothing that matters in PBEsol, so the rearrangement is the defect's own, and reaches too far for this cell.", "The study goes on without counting those runs of the defect, so none of the numbers below is settled. That leaves no calculated state at a charge of +2 and 0, though one there may be stable. It may lie far lower, so any formation energy below may be far too high, and any charge beyond those that were calculated is a guess. As the Fermi level rises through the gap, the defect's charge goes from +1 to −1, then −2, then −3. (+1/−1) isn't settled: at a charge of 0, a state that holds its hole may be missing. Whatever that state's energy, the charges +1 and −1 cross 1.62 eV above the valence-band top and 5.09 eV below the conduction-band bottom, so the acceptor level is at least that deep. The charge of +1 may not be stable at all, since the state at a charge of 0 may lie lower. (−1/−2) isn't settled: it comes out 1.63 eV above the valence-band top and 5.08 eV below the conduction-band bottom, but would move towards the trapped hole's level by as much as that one is too deep. The crossing (−1/−3) doesn't depend on that, and lies 2.82 eV above the valence-band top. (−2/−3) lies 4.00 eV above the valence-band top and 2.71 eV below the conduction-band bottom: its hole traps itself on a single O (one with 2 Na and 1 Si neighbours). That comes from the closed shell's own orbital, counted from the band edge, which avoids the self-interaction that spreads such a carrier. This level moves with that edge, so HSE06's shift is no part of its depth.", "At a charge of −3, its 6 nearest O (at first 2.23 to 2.27 Å away) move about 0.2 Å outwards. At a charge of −1, one O atom nearby moves 1.0 Å, and then has 1 O at 1.49 Å and 1 Si at 1.69 Å, while 5 other O atoms move 0.5 to 0.8 Å. At a charge of +1, with two unpaired electrons and 87% of the atoms' spin on four O, one O atom nearby moves 1.0 Å, and then has 1 O at 1.49 Å and 1 Si at 1.69 Å, while 3 other O atoms move 0.5 to 0.9 Å. At a charge of −2 the defect has the trapped hole. 90% of its orbital is on one O. The O's bond to Si, of 1.54 Å, lengthens by 0.10 Å, and its 2 bonds to Na, of 2.23 Å, lengthen by 0.21 Å.", "Formation energy, not settled: 5.34 eV with the Fermi level in mid-gap (7.17 eV at the valence-band top and −4.08 eV at the conduction-band bottom), under the conditions of growth that favour the defect most, with a chemical potential, counted from the element at 0 K, of −9.32 eV for Y, in equilibrium with O₂ gas at 1000 K and 1 bar, solid SiO₂ from the Materials Project, solid K₂Si₇O₁₅ (structure by analogy) and solid Na₂Si₂O₅ from the Materials Project. Under the conditions that favour it least, it costs 6.19 eV more. Where the energy is below zero, the defect would form until it had moved the Fermi level.", "At a charge of −2 the defect can capture an electron from the conduction-band bottom, which frees 2.71 eV. Its luminescence isn't settled, since its levels aren't, so these numbers are only for information. The atoms then move, by 2.7 amu^½ Å in mass-weighted distance, and give 1.30 eV to phonons, so the emission peaks at 1.41 eV. Of that relaxation, 0.36 eV is the correction for the cell's size, mostly for the ions' polarisation beyond it. The motion and its forces are only those within the cell. By the forces that set off that motion, the phonons' mean energy is 97 meV, and so the Huang–Rhys factor is 13. That makes the band 0.84 eV wide at half its height in the cold, and 0.86 eV at 300 K. The two states' parabolas cross 0.38 eV up, which is the classical barrier to capture without light. Any error in HSE06's gap passes into these energies.", "At a charge of +3, +1, 0 and −1 at least one starting structure didn't settle, or rearranged the whole cell, and is left out. At a charge of −1 or above, the vacancy's holes can bond the anions around it in many ways. So further starting structures brought those anions together, or moved one towards the empty site. The most promising new structures, if any, were also relaxed in r²SCAN, and count where it finds them clearly lower. A still lower one isn't ruled out.", "These further numbers aren't settled. With a calculated band mass of 2.9 free-electron masses, a hydrogen-like model would bind the hole at a charge of 0 by roughly 0.98 eV, though it doesn't hold for so tight an orbit."], "on_the_method": {"known_error": "This sort of defect wasn't checked systematically, but donors' levels deeper than 0.1 eV were 0.4 eV from measured ones on average, and anion vacancies' 0.6 eV; formation energies were 0.5 eV off for Schottky and Frenkel pairs, nearly all in halides, and a like calculation of neutral oxygen vacancies was 0.8 eV off."}}, "run_times": {"this_property": ["Our DFT code, r²SCAN single point (50 atoms, 16 k-points): 23 s on 4 vCPUs (AMD EPYC).", "Our DFT code, HSE06 single point with band energies (50 atoms, 16 k-points, bands at 2 k-points): 3.1 min on 32 vCPUs (AMD EPYC).", "Our DFT code, r²SCAN single point with band energies (50 atoms, 36 k-points, bands at 4 k-points): 26 s on 16 vCPUs (AMD EPYC).", "Our DFT code, r²SCAN DFPT Γ-point phonons, permittivity and Born charges with their ground state (50 atoms, 16 k-points, further k-points of its own for the field's response): 2.2 min on 16 vCPUs (AMD EPYC).", "pydefect, finite-size charge corrections, 47 runs: 2 to 4 s each on 4 vCPUs, summing to 2.1 min.", "Its runs, timed or not, include those on the perfect crystal, and any on an element, but not those behind its hull of competing phases."]}}